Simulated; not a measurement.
{"formula": "KClO3", "space_group": "R3m", "property": "relaxed structure and formation energy", "method": {"name": "r²SCAN", "program": "dft", "known_error": "On oxides and halides in our tests, it missed measured formation enthalpies by 0.07 eV per atom and volumes by 1% on average. Its competing phases and elements may have used any of our builds. Put on one zero, their energies agreed within 0.13 meV per atom in nine of ten, but about one magnetic run in fifty ended in another state."}, "notes": ["A learned potential took the relaxation's first steps, and DFT finished it. No distortion of lower symmetry was looked for, except any that an order of spins or orbitals brings, so the crystal may be unstable against one.", "The hull is built from a list of measured and predicted phases of these elements, in the same method. Most of those were relaxed by a learned potential and then loosely by DFT, which in a few left the potential's cell as it was.", "The formation energy is relative to bcc K, Cl₂ molecules and O₂ molecules.", "A real form can lie above another if it is made at high pressure or temperature. DFT can also misrank two forms, as r²SCAN puts rutile above anatase, and hcp Co above bcc.", "The gap in r²SCAN is typically 20 to 30% too narrow, by our tests."], "structure": {"cell": {"a": 5.74, "c": 8.521}, "sites": [["K", "3a", 0, 0, 0], ["Cl", "3a", 0, 0, 0.4857], ["O", "9b", 0.1392, 0.8608, 0.4189]], "relaxed_in": "r²SCAN", "before_relaxation": {"source": "a calculated one from the Materials Project", "space_group": "R3m", "cell": {"a": 5.824, "c": 9.105}, "sites": [["K", "3a", 0, 0, 0], ["Cl", "3a", 0, 0, 0.4923], ["O", "9b", 0.1387, 0.8613, 0.43]]}}, "values": {"formation_energy_eV_per_atom": -0.801, "energy_above_hull_meV_per_atom": 112, "cohesive_energy_eV_per_atom": 2.93, "band_gap_eV": 5.53, "gap_is_direct": true, "least_direct_gap_eV": 5.53, "density_g_per_cm3": 2.51, "volume_Å3_per_atom": 16.21, "magnetic_order": "none", "dimensions_of_bonding": 3, "is_polar": true, "nearest_neighbours_Å": {"Cl–O": 1.5, "K–O": 2.86}, "neighbours": {"K": "9 O (3 at 2.86 and 6 at 2.97 Å)", "Cl": "3 O at 1.50 Å", "O": "1 Cl at 1.50 Å and 3 K (1 at 2.86 and 2 at 2.97 Å)"}, "lowest_mixture_of_other_formulas": [{"formula": "O2", "space_group": "C2/m", "share_of_atoms": 0.6, "formation_energy_eV_per_atom": -0.028, "structure_is_from": "the Materials Project"}, {"formula": "KCl", "space_group": "Fm-3m", "share_of_atoms": 0.4, "formation_energy_eV_per_atom": -2.238, "structure_is_from": "the Materials Project"}], "energy_above_that_mixture_meV_per_atom": 112}, "measured": ["Measured on KClO3 (P21/m): band gap 8.0 eV (reflection and photoemission yield spectra).", "Measured on KClO3 (P21/m): density 2320 kg/m³, or 2.32 g/cm³ (298 K).", "Measured on KClO3 (monoclinic, P21/m): density 2.32 g/cm³ (specific gravity).", "Measured on KClO3 (monoclinic, P21/m): density 2.32 g/cm³.", "Measured on KClO3 (P21/m): formation enthalpy -0.81 eV/atom (298 K).", "Measured on KClO3 (monoclinic, P21/m): formation enthalpy -93.5 kcal/mol (298 K).", "Measured on KClO3 (P21/m): formation enthalpy -397.7 kJ/mol (298.15 K, National Bureau of Standards evaluation of thermochemical measurements).", "Measured on KClO3 (P21/m): volume 17.05 Å³/atom (diffraction)."], "notes_on_the_results": {"notes": ["Another structure of this formula, a measured one (COD 2106873) in space group P2_1/m, lies 7 meV per atom below the crystal. That structure has a formation energy of −0.807 eV per atom and 17.1 Å³ per atom, and is listed with 10 atoms in its primitive cell. On its own mesh of k-points, that structure's gap is 6.0 eV in r²SCAN.", "The relaxed crystal is itself among the listed phases, one from the Materials Project, and the Materials Project or the COD lists a sample in its space group.", "No moments survive from a start with parallel spins.", "The band gap is direct, at the zone-boundary point k = (0, 0, 1.5). Here k is in the reciprocal axes of the conventional cell."]}, "run_times": {"relaxation_and_ground_state": ["r²SCAN single point, 2 runs (5 atoms): 7 s (112 k-points, spin-polarised) and 7 s (500 k-points) on 4 vCPUs (AMD EPYC).", "r²SCAN relaxation (5 atoms, 112 k-points, 6 steps): 8 s on 4 vCPUs (AMD EPYC).", "r²SCAN single point with band energies, 2 runs (5 atoms, 112 k-points): 5 s (bands at 3 k-points) and 9 s (bands at 101 k-points) on 4 vCPUs (AMD EPYC).", "Together these used 2.4 vCPU-minutes."]}}